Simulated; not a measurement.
{"formula": "Cu2ZnSnS4", "space_group": "I-4", "property": "point defect", "of": {"defect": "Zn on Cu's site", "site": ["Cu", "2c", 0, 0.5, 0.25]}, "method": {"name": "r²SCAN supercell at one k-point, searched from several starting structures in PBEsol, corrected for its size, and set against HSE06's band edges", "program": "VASP 6.6.1, with our DFT code for the band edges and the permittivity, and pydefect 0.10.1 for the correction", "known_error": "This sort of defect wasn't checked systematically, but donors' levels deeper than 0.1 eV were 0.4 eV from measured ones on average, and anion vacancies' 0.6 eV; formation energies were 0.5 eV off for Schottky and Frenkel pairs, nearly all in halides, and a like calculation of neutral oxygen vacancies was 0.8 eV off."}, "notes": ["Charges from +1 to −1 were calculated, in a supercell of 48 atoms whose images lie 10.1 Å apart. There, at one mean-value k-point, away from Γ, VASP relaxed eight defect structures with PBEsol, and then, with r²SCAN, the best at each charge that the defect held. A relaxation stops, often at its first step in the second functional, once it is predicted to gain under 4 meV more in the first or 8 meV in the second, and that gain is counted. One that runs out of steps may have up to 50 meV left. The size correction (after Kumagai and Oba) uses a static permittivity of 10.8 to 11.3 by axis, from our DFT code's perturbation theory with r²SCAN. That functional gives this crystal a direct gap of only 0.48 eV, so the permittivity is a rough one, from a coarse k-mesh that avoids the points of high symmetry. Of two sites it is on the one that is lowest at a charge of +1, by 0.00 eV in PBEsol. Its other charges were started only there, and on another site its levels may differ.", "A DX centre isn't ruled out, since the search has missed that deep state of charge −1 in other such donors. Only the nearest neighbours are listed, so longer bonds may be left out.", "The remaining notes are on the crystal's structure and ground state.", "r²SCAN puts Cu's and Ag's filled d levels too high, so such a compound's gap is typically 0.6 to 1.1 eV too narrow, and can close."], "values": {"host_band_gap_eV": 1.31, "stable_charges": [1, 0], "transition_levels": [{"charges": "+1/0", "above_valence_band_eV": 1.29, "below_conduction_band_eV": 0.02, "kind": "shallow donor"}], "formation_energy_with_fermi_level_at_valence_band_top_eV": {"+1": -0.22, "0": 1.07}, "formation_energy_with_fermi_level_in_mid_gap_eV": 0.43, "growth_for_these_energies": {"favours_the_defect": "most", "chemical_potentials_from_elements_at_0_K_eV": {"Zn": -1.46, "Cu": -0.33}, "in_equilibrium_with": ["solid SnS from the Materials Project", "solid ZnS from the Materials Project"]}}, "structure": {"cell": {"a": 5.414, "c": 10.823}, "sites": [["Cu", "2a", 0, 0, 0], ["Cu", "2c", 0, 0.5, 0.25], ["Zn", "2b", 0, 0, 0.5], ["Sn", "2d", 0, 0.5, 0.75], ["S", "8g", 0.2422, 0.2642, 0.3791]], "relaxed_in": "r²SCAN", "starting_structure": "a measured one from the Crystallography Open Database"}, "ground_state": {"method": "r²SCAN", "program": "our DFT code", "energy_above_hull_meV_per_atom": 2, "magnetic_order": "none"}, "notes_on_the_results": {"notes": ["Aligned by the mean electrostatic potential, HSE06's valence-band top lies 0.68 eV below r²SCAN's, and its conduction-band bottom 0.13 eV above r²SCAN's, whose gap is 0.49 eV with the supercell's settings. These values leave out spin–orbit coupling, which hardly changes the ground state's gap. Unless it is said below, a deep level stays put while those edges move, so its depth changes by that edge's shift.", "The level (+1/0) is shallow: no deeper state of its electron was found by a search that began in PBEsol, and a hydrogen-like model with a calculated band mass of 0.15 free-electron masses binds it by roughly 0.017 eV.", "At a charge of +1, it has 4 S at 2.34 Å, where Cu had 4 S at 2.30 Å.", "These energies put the crystal 2 meV per atom above its competing phases of other formulas, which is within the functional's error, so it is taken as level with them, which narrows the chemical potentials' range or fixes them.", "With the Fermi level less than 0.22 eV above the valence-band top its energy is below zero, so it would form until it had pushed the Fermi level back."]}, "run_times": {"this_property": ["Our DFT code, HSE06 single point with band energies (8 atoms, 5×5×5 k-mesh, bands at 1 k-point): 61 s on 16 vCPUs (AMD EPYC).", "Our DFT code, r²SCAN single point with band energies (8 atoms, 128 k-points, bands at 4 k-points): 10 s on 4 vCPUs (AMD EPYC).", "Our DFT code, r²SCAN DFPT permittivity and Born charges with their ground state (8 atoms, 4×4×4 k-mesh): 4.4 min on 4 vCPUs (AMD EPYC).", "Our DFT code, r²SCAN DFPT Γ-point phonons with their ground state (8 atoms, 4×4×4 k-mesh): 4.3 min on 16 vCPUs (AMD EPYC).", "pydefect, finite-size charge corrections, 7 runs: 2 to 3 s each on 4 vCPUs, summing to 20 s.", "Its runs, timed or not, include those on the perfect crystal, and any on an element, but not those behind its hull of competing phases."]}}